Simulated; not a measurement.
{"formula": "CdSiAsP", "space_group": "Cc", "property": "point defect", "of": {"defect": "P vacancy"}, "method": {"name": "r²SCAN supercell at one k-point, searched from several starting structures in PBEsol, corrected for its size, and set against HSE06's band edges", "program": "VASP 6.6.1, with our DFT code for the band edges and the permittivity, and pydefect 0.10.1 for the correction", "known_error": "Seven anion vacancies' levels were 0.6 eV from measured ones on average; formation energies were 0.5 eV off for Schottky and Frenkel pairs, nearly all in halides, and a like calculation of neutral oxygen vacancies was 0.8 eV off."}, "notes": ["Charges from +3 to −3 were calculated, in a supercell of 48 atoms whose images lie 10.6 Å apart. There, at one mean-value k-point, away from Γ, VASP relaxed 21 defect structures with PBEsol, and then, with r²SCAN, the best at each charge that the defect held. A relaxation stops, often at its first step in the second functional, once it is predicted to gain under 4 meV more in the first or 8 meV in the second, and that gain is counted. One that runs out of steps may have up to 50 meV left. The size correction (after Kumagai and Oba) uses a static permittivity of 12.5 to 13.2 by axis.", "The remaining notes are on the crystal's structure and ground state.", "The gap in r²SCAN is typically 20 to 30% too narrow, by our tests."], "caution": "Some of these results are doubtful; see the notes after them.", "values": {"host_band_gap_eV": 1.82, "stable_charges": [3, 1, 0, -1, -2], "further_charges_may_be_stable": true, "transition_levels": [{"charges": "+3/+1", "above_valence_band_eV": 0.12, "below_conduction_band_eV": 1.69}, {"charges": "+1/0", "above_valence_band_eV": 0.54, "below_conduction_band_eV": 1.28}, {"charges": "0/-1", "above_valence_band_eV": 0.64, "below_conduction_band_eV": 1.18}, {"charges": "-1/-2", "above_valence_band_eV": 1.77, "below_conduction_band_eV": 0.05}], "formation_energy_with_fermi_level_at_valence_band_top_eV": {"+3": 1.64, "+2": 1.8, "+1": 1.89, "0": 2.43, "-1": 3.06, "-2": 4.84, "-3": 6.95}, "formation_energy_with_fermi_level_in_mid_gap_eV": 2.15, "growth_for_these_energies": {"favours_the_defect": "most", "chemical_potentials_from_elements_at_0_K_eV": {"P": -0.56}, "in_equilibrium_with": ["elemental Si", "solid CdSiAs₂ from the Materials Project", "solid CdSiP₂ from the Materials Project", "solid Cd₃As₂ from the Materials Project"]}, "opposite_growth": {"chemical_potentials_from_elements_at_0_K_eV": {"P": -0.17}, "in_equilibrium_with": ["elemental As", "solid CdSiAs₂ from the Materials Project", "solid CdSiP₂ from the Materials Project"], "adds_to_formation_energy_eV": 0.39}, "unpaired_electrons": {"+3": 0, "+1": 0, "0": 1, "-1": 0, "-2": 1}, "capture_of_a_carrier": {"charge_before": 0, "captures": "electron", "zero_phonon_line_eV": 1.18, "relaxation_energy_eV": 0.33, "mean_phonon_energy_meV": null, "huang_rhys_factor": null, "classical_barrier_to_nonradiative_capture_eV": null, "emission_peak_if_radiative_eV": 0.86, "emission_width_at_300_K_eV": 0.32}}, "structure": {"cell": {"a": 8.217, "b": 8.213, "c": 6.694, "beta": 127.05}, "sites": [["Cd", "4a", 0, 0.1332, 0], ["Si", "4a", 0.0128, 0.38, 0.5], ["As", "4a", 0.1545, 0.1443, 0.7493], ["P", "4a", 0.1121, 0.3991, 0.251]], "relaxed_in": "r²SCAN", "starting_structure": "a calculated one from the Open Quantum Materials Database"}, "ground_state": {"method": "r²SCAN", "program": "our DFT code", "energy_above_hull_meV_per_atom": 3, "magnetic_order": "none"}, "notes_on_the_results": {"notes": ["Aligned by the mean electrostatic potential, HSE06's valence-band top lies 0.24 eV below r²SCAN's, and its conduction-band bottom 0.11 eV above r²SCAN's, whose gap is 1.46 eV with the supercell's settings. Unless it is said below, a deep level stays put while those edges move, so its depth changes by that edge's shift.", "The level (+3/+1) takes more than one electron at once, but there the charge +2 lies 0.04 eV higher, so near that a negative U isn't shown.", "At a charge of +3, its 2 nearest Si (at first 2.26 Å away) move about 0.65 Å outwards, and its 2 nearest Cd (at first 2.57 Å away) move about 0.4 Å outwards. At a charge of +1, its 2 nearest Si (at first 2.26 Å away) move by up to 0.5 Å outwards and 0.2 Å inwards, and its 2 nearest Cd (at first 2.57 Å away) move by up to 0.3 Å outwards and 0.8 Å inwards. At a charge of 0, with one unpaired electron and 40% of the atoms' spin on two Si, one Cd atom nearby moves 1.3 Å towards the site, and then has 2 Si at 2.82 to 2.89 Å, 1 P at 2.85 Å, 2 As at 2.89 to 3.43 Å and 2 Cd at 3.56 to 3.72 Å. At a charge of −1, one Cd atom nearby moves 1.4 Å towards the site, and then has 2 Si at 2.68 to 2.77 Å, 1 As at 2.97 Å, 1 P at 2.98 Å and 1 Cd at 3.41 Å. At a charge of −2, with one unpaired electron and 54% of the atoms' spin on two Cd, one Si and one As, one Cd atom nearby moves 1.5 Å towards the site, and then has 2 Si at 2.65 to 2.74 Å, 1 Cd at 2.89 Å, 1 P at 3.05 Å and 1 As at 3.14 Å.", "At a charge of −3 it or the atoms near it can rearrange, but the best such structure that was found misses being stable by 0.29 eV where it comes nearest: its 2 nearest Si (at first 2.26 Å away) move about 0.3 Å inwards, and its 2 nearest Cd (at first 2.57 Å away) move about 0.6 Å inwards.", "These energies put the crystal 3 meV per atom above its competing phases of other formulas, which is within the functional's error, so it is taken as level with them, which narrows the chemical potentials' range or fixes them.", "At a charge of 0 the defect can capture an electron from the conduction-band bottom, which frees 1.18 eV. The atoms then rearrange, by 26.4 amu^½ Å in mass-weighted distance, and give 0.33 eV to phonons, so the emission peaks at 0.86 eV. Of that relaxation, 0.05 eV is the correction for the cell's size, mostly for the ions' polarisation beyond it. The motion and its forces are only those within the cell. An atom moves by 1.5 Å or more, so that distance is too long if a like site lies nearer. By the forces that set off that motion, the phonons' mean energy is 27 meV, and so the Huang–Rhys factor is 12. That makes the band 0.22 eV wide at half its height in the cold, and 0.32 eV at 300 K. The two states' parabolas cross 0.57 eV up, which is the classical barrier to capture without light. Any error in HSE06's gap passes into these energies. One pair of parabolas doesn't describe so long a move, so the phonons' energy, the Huang–Rhys factor and the barrier can't be trusted. In our tests in GaN, this method's emission peaks were 0.15 to 0.9 eV too low.", "That near the valence-band top, and at so high a charge, (+3/+1) may not lie in the gap at all, given the error of the correction for the cell's size. That near the conduction-band bottom, and at so high a charge, (−1/−2) may not lie in the gap at all, given the error of the correction for the cell's size.", "The size correction reaches 1.6 eV, so the energy at a charge of −3 is less sure. The level (+3/+1) lies inside r²SCAN's own valence band, and would leave the gap if it moved with that edge to HSE06's. The level (−1/−2) lies inside r²SCAN's own conduction band, and would leave the gap if it moved with that edge to HSE06's. The charge 0 is stable by only 0.05 eV, which is within this method's error, so it may not be stable at all. Only the nearest neighbours are listed, so longer bonds may be left out."]}, "run_times": {"this_property": ["Our DFT code, r²SCAN single point (8 atoms, 60 k-points): 10 s on 4 vCPUs (AMD EPYC).", "Our DFT code, HSE06 single point with band energies (8 atoms, 80 k-points, bands at 4 k-points): 86 s on 16 vCPUs (AMD EPYC).", "Our DFT code, r²SCAN single point with band energies (8 atoms, 5×5×5 k-mesh, bands at 4 k-points): 13 s on 4 vCPUs (AMD EPYC).", "Our DFT code, r²SCAN DFPT Γ-point phonons, permittivity and Born charges with their ground state (8 atoms, 128 k-points, further k-points of its own for the field's response): 90 s on 16 vCPUs (AMD EPYC).", "pydefect, finite-size charge corrections, 26 runs: 2 to 3 s each on 4 vCPUs, summing to 61 s.", "Its runs, timed or not, include those on the perfect crystal, and any on an element, but not those behind its hull of competing phases."]}}